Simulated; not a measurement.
{"material": "amorphous SiO₂/largely crystalline HfO₂ with an oxide layer of 75% C and 25% Ag", "family": "dipole layers between amorphous silica and largely crystalline hafnia", "design": {"dopant": "C", "codopant": "Ag", "share": 25}, "added_cations_1e14_per_cm2": {"Ag": 1.81, "C": 5.44}, "method": "Learned potentials made this structure. NEP89 quenched the two films, and PET-MAD relaxed them, and then, with every mass set to 25 u, melted the middle of the stack at 5000 K, held it at 3200 K for 4.5 ps, cooled it to 1400 K in 9 ps and then to 100 K, and relaxed it. r²SCAN at 500 eV (PAW, Γ point, dipole correction) then relaxed it for up to 12 steps, towards 0.12 eV/Å. Atoms tagged 0 stayed where the potentials put them, and those tagged 2 moved as one body. The undoped stacks' and crystalline oxides' values were calculated beforehand in the DFT code, with the same PAW files. A threshold shift is the vacuum step of a blank, which is the same stack with a layer of HfO₂, less this stack's. In trials with C alone, no chain of bonds joined the silica to the hafnia in 12 of 16 cells. The shift of such a cell is that of two separate faces with the oxide between them, and not of a bonded gate stack. About half of the carbon was free CO₂.", "check_against_measurements": "This method missed its check: for six elements, differences between mean shifts were 0.32 V off, where 0.25 was allowed and predicting no change gives 0.44. That supports a large change's direction, and not its size. The other quantities are unchecked. No measured shift was compared for Ag. No measured shift was compared for C.", "limits": "There is no silicon channel, gate metal or fixed charge, and the layer was put at the interface by hand. The potentials have no explicit long-range electrostatics. PET-MAD's energies favour large dipoles more than r²SCAN's do, so it probably exaggerates differences between layers. The slab's free faces can set its gap. The melt's height is fixed by an assumed volume for each oxide, which the added thickness mostly repeats.", "note": "This is one small glass. Its step scatters from glass to glass by 0.6 to 1.2 V, depending on the layer, so only the mean of many is a prediction. A state's shares are as the DFT code divides it among the atoms, and another division would give other shares.", "zero_of_the_shifts": "The blank only adds HfO₂ to HfO₂, which should shift nothing, yet its vacuum step lies 0.26 ± 0.05 V from that of the stack with no layer, for an unknown cause. So the zero of these shifts is unsure by about that much, and those from the blank were mostly more negative than the measured ones.", "threshold_shift_of_all_cells_V": {"mean": -0.97, "standard_error": 0.121, "cells": 117, "mean_from_the_stack_with_no_layer": -0.696}, "r2SCAN": {"vacuum_step_hafnia_less_silica_eV": -1.89, "slab_gap_eV": 3.012, "highest_filled_state_shares": {"O": 0.64, "Si": 0.0, "Hf": 0.0, "C": 0.02, "Ag": 0.33}, "lowest_empty_state_shares": {"O": 0.39, "Si": 0.0, "Hf": 0.6, "C": 0.0, "Ag": 0.0}, "threshold_shift_V": 0.614, "largest_force_left_eV_per_angstrom": 0.119, "dopants": {"Ag": {"effective_coordination_number": 2.92, "oxygen_bond_angstrom": 2.285, "share_of_its_oxygens_on_Si": 0.2, "share_of_its_oxygens_on_Hf": 0.6}, "C": {"effective_coordination_number": 2.6, "oxygen_bond_angstrom": 1.241, "share_of_its_oxygens_on_Si": 0.12, "share_of_its_oxygens_on_Hf": 0.5}}, "Si_O_Si_bridges": 46, "oxygens_on_one_Si": 4, "O_O_bonds": 0}, "structure_from_the_learned_potentials": {"cell_angstrom": [10.5, 10.5, 30.0], "elements": "O O O O O O Si O Si Si Si O O O O O Si Si Si O O O O O O Si Si Si O O O Si O O O O Si O O O O Si O O O O Si Si O O Si Si O O Si O O O O O Si Si Si Si O O O Si O O O Si O O Hf O O Hf Hf Hf O O O Hf O O O O Hf O O O Hf O O Hf O O O O Hf O Hf O O Hf O O O O O O Hf Hf Hf O Hf Hf O O O Hf Hf O Hf O O O Hf O Hf O O O O O O O O Hf Hf O O Hf C C O O O Ag O O C O O C O Ag O O O O O C C", "tags": "010001100100101110101101100111011110100001101111011100001100000110101010222211121121122122122121222111221222211122111111122211121211212121222211111111111111111111111", "positions_angstrom": [[2.609, 7.785, 8.334], [2.589, 6.65, 15.109], [5.663, 5.964, 8.551], [4.306, 8.141, 6.386], [8.296, 1.01, 6.222], [7.005, 9.043, 11.782], [7.068, 2.623, 13.051], [8.242, 5.737, 7.546], [5.286, 4.387, 8.485], [9.811, 2.458, 11.443], [10.488, 8.053, 6.5], [6.395, 3.799, 7.476], [0.719, 2.586, 12.308], [2.153, 3.563, 5.766], [5.294, 3.682, 9.939], [1.153, 9.731, 9.576], [2.318, 5.897, 11.11], [8.825, 5.439, 6.06], [1.313, 8.148, 9.202], [3.838, 4.085, 7.823], [5.434, 0.462, 10.689], [1.853, 6.003, 12.659], [0.274, 1.742, 6.056], [5.883, 3.65, 12.457], [4.698, 9.818, 12.929], [6.728, 1.001, 6.553], [0.624, 3.317, 6.3], [3.138, 10.034, 13.298], [7.647, 7.134, 9.848], [9.804, 0.942, 10.866], [6.477, 1.127, 8.181], [5.967, 0.056, 9.234], [3.435, 2.975, 11.865], [7.337, 9.745, 9.379], [3.916, 5.45, 11.236], [6.797, 8.0, 7.57], [0.903, 3.543, 9.448], [1.538, 8.068, 5.982], [9.853, 0.628, 8.25], [2.889, 5.972, 6.311], [6.051, 10.086, 6.129], [1.783, 7.194, 13.764], [1.77, 2.218, 9.983], [4.785, 4.361, 5.406], [2.457, 0.606, 12.27], [1.662, 4.809, 10.105], [2.124, 2.062, 11.608], [10.148, 10.37, 9.707], [9.567, 6.902, 5.762], [9.943, 3.45, 10.162], [5.99, 10.317, 12.101], [7.858, 8.652, 10.419], [9.976, 4.324, 5.73], [4.895, 9.647, 8.45], [7.15, 6.618, 8.363], [6.222, 2.207, 5.569], [9.004, 5.983, 12.177], [1.682, 7.297, 10.535], [7.487, 4.775, 5.297], [0.604, 3.731, 7.854], [3.409, 4.463, 6.289], [5.507, 8.925, 7.132], [6.265, 3.812, 5.855], [4.644, 3.966, 11.408], [2.335, 8.635, 13.239], [0.049, 7.833, 8.152], [8.477, 2.853, 12.242], [2.859, 7.511, 6.75], [9.431, 9.019, 10.368], [9.984, 9.557, 6.151], [6.689, 1.05, 12.856], [9.77, 0.587, 6.643], [8.826, 3.655, 22.689], [1.834, 8.906, 22.696], [7.077, 10.32, 23.174], [3.577, 1.26, 24.703], [0.044, 10.162, 21.024], [5.289, 3.754, 20.544], [3.594, 0.674, 18.983], [5.328, 2.407, 24.277], [1.58, 4.84, 18.909], [5.83, 4.444, 18.614], [3.582, 8.951, 24.654], [1.948, 8.761, 20.57], [1.858, 3.564, 15.415], [1.83, 6.184, 22.886], [7.08, 6.51, 24.699], [8.948, 10.024, 18.92], [7.078, 5.069, 23.173], [1.829, 3.656, 22.692], [10.473, 7.017, 17.204], [5.332, 3.653, 22.69], [3.578, 10.319, 23.178], [7.033, 4.733, 21.133], [8.828, 8.904, 22.693], [8.818, 3.895, 20.523], [0.08, 6.51, 24.701], [5.327, 0.932, 22.889], [7.079, 1.261, 24.699], [8.972, 9.492, 14.306], [1.674, 3.663, 20.449], [10.25, 2.446, 20.386], [8.828, 2.407, 24.274], [3.58, 3.702, 24.648], [7.279, 0.667, 16.839], [1.831, 7.655, 24.279], [1.829, 0.934, 22.888], [0.078, 1.262, 24.701], [3.58, 6.508, 24.699], [7.14, 8.068, 19.639], [7.332, 2.908, 14.612], [9.858, 1.842, 17.636], [0.079, 10.321, 23.177], [3.579, 5.069, 23.173], [8.797, 8.934, 20.602], [0.139, 7.701, 20.204], [5.35, 8.795, 20.533], [7.205, 9.562, 17.961], [10.262, 9.8, 16.047], [0.082, 4.92, 21.07], [5.281, 9.822, 18.777], [5.33, 7.656, 24.275], [1.829, 2.407, 24.277], [0.078, 8.952, 24.652], [9.57, 7.891, 15.731], [3.632, 7.719, 20.35], [3.623, 10.192, 20.949], [8.829, 0.931, 22.886], [0.108, 6.12, 18.926], [5.327, 8.904, 22.69], [8.421, 2.114, 16.267], [7.094, 10.022, 21.141], [5.33, 6.181, 22.884], [7.74, 8.168, 16.684], [7.076, 8.953, 24.649], [2.019, 1.971, 19.358], [7.079, 3.704, 24.651], [4.606, 6.81, 14.136], [0.076, 3.703, 24.648], [0.078, 5.071, 23.174], [8.829, 7.656, 24.278], [8.83, 6.183, 22.887], [1.81, 9.963, 18.976], [0.172, 0.905, 19.157], [6.838, 3.711, 18.331], [3.676, 0.912, 15.619], [3.022, 10.452, 14.926], [8.224, 6.544, 14.287], [10.073, 3.899, 15.592], [5.22, 3.803, 15.459], [3.527, 4.538, 20.984], [0.274, 7.304, 14.269], [0.726, 3.725, 15.502], [4.703, 2.06, 19.842], [9.551, 1.078, 14.862], [3.918, 6.413, 15.067], [7.321, 3.696, 17.165], [6.184, 6.734, 16.534], [4.296, 1.775, 15.006], [7.324, 2.935, 19.272], [8.956, 5.141, 19.018], [4.335, 5.761, 16.117], [3.578, 0.825, 16.911], [8.637, 6.269, 13.222], [9.592, 10.314, 15.029]]}, "structure_after_r2SCAN": {"cell_angstrom": [10.5, 10.5, 30.0], "elements": "O O O O O O Si O Si Si Si O O O O O Si Si Si O O O O O O Si Si Si O O O Si O O O O Si O O O O Si O O O O Si Si O O Si Si O O Si O O O O O Si Si Si Si O O O Si O O O Si O O Hf O O Hf Hf Hf O O O Hf O O O O Hf O O O Hf O O Hf O O O O Hf O Hf O O Hf O O O O O O Hf Hf Hf O Hf Hf O O O Hf Hf O Hf O O O Hf O Hf O O O O O O O O Hf Hf O O Hf C C O O O Ag O O C O O C O Ag O O O O O C C", "tags": "010001100100101110101101100111011110100001101111011100001100000110101010222211121121122122122121222111221222211122111111122211121211212121222211111111111111111111111", "positions_angstrom": [[2.609, 7.785, 8.334], [2.372, 6.75, 15.083], [5.663, 5.964, 8.551], [4.306, 8.141, 6.386], [8.296, 1.01, 6.222], [6.966, 9.06, 11.772], [6.972, 2.667, 12.924], [8.242, 5.737, 7.546], [5.286, 4.387, 8.485], [9.743, 2.453, 11.387], [10.488, 8.053, 6.5], [6.395, 3.799, 7.476], [0.643, 2.601, 12.269], [2.153, 3.563, 5.766], [5.243, 3.674, 9.924], [1.144, 9.741, 9.561], [2.25, 5.914, 11.096], [8.825, 5.439, 6.06], [1.308, 8.162, 9.189], [3.838, 4.085, 7.823], [5.418, 0.478, 10.67], [1.762, 6.012, 12.639], [0.274, 1.742, 6.056], [5.788, 3.695, 12.393], [4.632, 9.802, 12.875], [6.728, 1.001, 6.553], [0.624, 3.317, 6.3], [3.067, 10.046, 13.204], [7.634, 7.142, 9.85], [9.775, 0.928, 10.849], [6.477, 1.127, 8.181], [5.964, 0.059, 9.229], [3.345, 3.015, 11.836], [7.335, 9.752, 9.38], [3.846, 5.478, 11.198], [6.797, 8.0, 7.57], [0.858, 3.555, 9.438], [1.538, 8.068, 5.982], [9.853, 0.628, 8.25], [2.889, 5.972, 6.311], [6.051, 10.086, 6.129], [1.623, 7.249, 13.686], [1.719, 2.231, 9.952], [4.785, 4.361, 5.406], [2.401, 0.617, 12.178], [1.59, 4.83, 10.098], [2.053, 2.084, 11.572], [10.133, 10.359, 9.698], [9.567, 6.902, 5.762], [9.887, 3.444, 10.112], [5.942, 10.328, 12.086], [7.844, 8.66, 10.425], [9.976, 4.324, 5.73], [4.895, 9.647, 8.45], [7.15, 6.618, 8.363], [6.222, 2.207, 5.569], [8.746, 5.817, 12.18], [1.646, 7.321, 10.529], [7.487, 4.775, 5.297], [0.604, 3.731, 7.854], [3.409, 4.463, 6.289], [5.507, 8.925, 7.132], [6.265, 3.812, 5.855], [4.55, 3.993, 11.361], [2.231, 8.67, 13.173], [0.049, 7.833, 8.152], [8.365, 2.841, 12.099], [2.859, 7.511, 6.75], [9.422, 9.01, 10.374], [9.984, 9.557, 6.151], [6.591, 1.085, 12.854], [9.77, 0.587, 6.643], [8.581, 3.919, 22.386], [1.588, 9.17, 22.393], [6.832, 10.584, 22.871], [3.332, 1.524, 24.4], [-0.194, 10.413, 20.735], [5.046, 4.027, 20.248], [3.383, 0.926, 18.729], [5.083, 2.671, 23.974], [1.34, 5.051, 18.605], [5.647, 4.642, 18.31], [3.337, 9.216, 24.351], [1.715, 9.002, 20.276], [1.75, 3.591, 15.187], [1.584, 6.448, 22.583], [6.834, 6.775, 24.395], [8.708, 10.261, 18.636], [6.833, 5.334, 22.87], [1.584, 3.921, 22.388], [10.234, 7.27, 16.993], [5.086, 3.917, 22.387], [3.333, 10.583, 22.874], [6.797, 5.001, 20.827], [8.583, 9.168, 22.389], [8.582, 4.13, 20.226], [-0.165, 6.775, 24.397], [5.082, 1.197, 22.585], [6.834, 1.526, 24.396], [8.8, 9.626, 14.015], [1.439, 3.904, 20.154], [10.026, 2.696, 20.101], [8.582, 2.672, 23.971], [3.335, 3.966, 24.345], [7.1, 0.869, 16.554], [1.586, 7.92, 23.975], [1.584, 1.198, 22.585], [-0.167, 1.526, 24.398], [3.335, 6.773, 24.396], [6.91, 8.29, 19.378], [7.247, 3.111, 14.437], [9.735, 2.072, 17.36], [-0.167, 10.585, 22.874], [3.334, 5.334, 22.869], [8.565, 9.17, 20.304], [-0.093, 7.945, 19.94], [5.122, 9.034, 20.239], [6.975, 9.775, 17.663], [10.05, 9.96, 15.787], [-0.158, 5.186, 20.763], [5.056, 10.062, 18.491], [5.084, 7.92, 23.971], [1.584, 2.671, 23.973], [-0.167, 9.216, 24.349], [9.338, 8.051, 15.485], [3.396, 7.972, 20.062], [3.388, 10.442, 20.666], [8.583, 1.195, 22.583], [-0.125, 6.334, 18.685], [5.082, 9.169, 22.386], [8.284, 2.288, 16.017], [6.854, 10.279, 20.838], [5.084, 6.446, 22.581], [7.497, 8.355, 16.424], [6.831, 9.217, 24.346], [1.805, 2.199, 19.124], [6.834, 3.968, 24.347], [4.377, 6.763, 14.072], [-0.17, 3.968, 24.344], [-0.167, 5.336, 22.87], [8.584, 7.92, 23.974], [8.584, 6.447, 22.583], [1.595, 10.203, 18.69], [-0.027, 1.133, 18.898], [6.657, 3.898, 18.051], [3.559, 1.07, 15.401], [2.943, 10.533, 14.811], [8.011, 6.487, 14.281], [9.972, 4.047, 15.246], [5.057, 3.931, 15.268], [3.287, 4.804, 20.682], [0.078, 7.388, 14.083], [0.621, 3.812, 15.215], [4.489, 2.316, 19.585], [9.354, 1.223, 14.578], [3.691, 6.452, 15.043], [7.164, 3.882, 16.898], [6.032, 6.754, 16.49], [4.187, 1.882, 14.728], [7.126, 3.134, 19.007], [8.714, 5.366, 18.715], [4.102, 5.834, 16.108], [3.42, 1.123, 16.687], [8.398, 6.151, 13.219], [9.4, 10.458, 14.752]]}, "run_times": ["melt and quench of 2 cells with the learned potential PET-MAD, 64 runs (165 atoms): 2,186 to 5,695 s each on 4 vCPUs (AMD EPYC, Intel Xeon).", "r²SCAN relaxation, 126 runs (165 atoms): 220 to 1,682 s each on 16 vCPUs (AMD EPYC, Intel Xeon).", "HSE06 single point, 4 runs (165 atoms): 579 to 944 s each on 16 vCPUs (AMD EPYC, Intel Xeon)."]}